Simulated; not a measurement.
{"formula": "Ca3Cu2Zn2Si4", "space_group": "Immm", "property": "Bader charges", "method": {"name": "r²SCAN, with Bader's analysis of the density", "program": "our DFT code", "known_error": "In our tests on over 100 crystals, our DFT code's and VASP's mean charges of an element differed by 0.01 e in the median, and by about 0.3 e at most, in perchlorates, where our DFT code's match a calculation with all the electrons."}, "notes": ["Sites are numbered by element in the order of the structure's list, and are given only where an element's atoms differ by 0.05 e or more.", "A Bader charge is not an oxidation state: in a salt it's usually smaller, and in an alloy it also counts how the atoms share the space.", "Our own script averages the atoms' charges, and gives any maximum of the density on a bond between two like atoms of a non-metal or metalloid to those atoms.", "Electrons between the atoms, as in an electride, count as an atom's unless the density has a maximum there."], "structure": {"cell": {"a": 4.074, "b": 4.125, "c": 24.583}, "sites": [["Ca", "2a", 0, 0, 0], ["Ca", "4j", 0.5, 0, 0.1448], ["Cu", "4j", 0.5, 0, 0.4056], ["Zn", "4i", 0, 0, 0.2501], ["Si", "4i", 0, 0, 0.4523], ["Si", "4j", 0.5, 0, 0.3109]], "relaxed_in": "r²SCAN", "starting_structure": "a calculated one from the Open Quantum Materials Database"}, "values": {"mean_charges_e": {"Ca": 1.4, "Cu": -0.6, "Zn": 0.06, "Si": -0.78}, "charges_of_unlike_sites_e": {"Si1": -0.74, "Si2": -0.83}, "mean_basin_volumes_Å3": {"Ca": 13.7, "Cu": 19.9, "Zn": 15.7, "Si": 23.6}}, "ground_state": {"method": "r²SCAN", "program": "our DFT code", "energy_above_hull_meV_per_atom": 41, "magnetic_order": "none"}, "run_times": {"this_property": ["Our DFT code, r²SCAN single point with Bader charges (11 atoms, 560 k-points): 15 s on 16 vCPUs (AMD EPYC)."]}}